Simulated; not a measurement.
{"formula": "BiSnSbO6", "space_group": "P-31c", "property": "point defect", "of": {"defect": "Sn vacancy"}, "method": {"name": "HSE06 supercell at one k-point, with the atoms held where r²SCAN left them after a search in PBEsol, and corrected for its size", "program": "VASP 6.6.1, with our DFT code for the band gap and the permittivities, and pydefect 0.10.1 for the correction", "known_error": "This sort of defect wasn't checked systematically, but donors' levels deeper than 0.1 eV were 0.3 eV from measured ones on average, and anion vacancies' 0.5 eV; it binds localised holes less deeply than our study in r²SCAN, by up to 2 eV in the widest gaps."}, "notes": ["Charges from +4 to −4 were calculated, in a supercell of 72 atoms whose images lie 9.9 Å apart. There, at one mean-value k-point, away from Γ, VASP relaxed 71 defect structures with PBEsol, and then, with r²SCAN, the best at each charge that the defect held. A relaxation stops, often at its first step in the second functional, once it is predicted to gain under 4 meV more in the first or 8 meV in the second, and that gain is counted. One that runs out of steps may have up to 50 meV left. The size correction (after Kumagai and Oba) uses a static permittivity of 23 to 24 by axis.", "At a charge of −2 or above, the vacancy's holes can bond the anions around it in many ways. So further starting structures brought those anions together, or moved one towards the empty site. The most promising new structures, if any, were also relaxed in r²SCAN, and count where it finds them clearly lower. A still lower one isn't ruled out.", "Only the nearest neighbours are listed, so longer bonds may be left out.", "In such a compound of Bi, HSE06's gap may be too wide as well as too narrow, and the levels' depths err with it.", "The remaining notes are on the crystal's structure and ground state.", "With spin–orbit coupling a gap in r²SCAN is usually too narrow, so it needn't be nearer the real one than the gap without."], "caution": "Some of these results are doubtful; see the notes after them.", "structure": {"cell": {"a": 5.359, "c": 9.925}, "sites": [["Bi", "2b", 0, 0, 0], ["Sn", "2c", "1/3", "2/3", 0.25], ["Sb", "2d", "2/3", "1/3", 0.25], ["O", "12i", 0.0104, 0.3699, 0.6395]], "relaxed_in": "r²SCAN", "starting_structure": "a calculated one from the Alexandria database"}, "values": {"host_band_gap_eV": 3.44, "stable_charges": null, "transition_levels": [{"charges": "+1/-1", "above_valence_band_eV": null, "below_conduction_band_eV": null}, {"charges": "-1/-2", "above_valence_band_eV": 1.01, "below_conduction_band_eV": 2.43}, {"charges": "-2/-4", "above_valence_band_eV": 1.03, "below_conduction_band_eV": 2.42}]}, "ground_state": {"method": "r²SCAN", "program": "our DFT code", "energy_above_hull_meV_per_atom": 29, "magnetic_order": "none"}, "notes_on_the_results": {"notes": ["VASP then ran HSE06 on six of the defect's structures and on the perfect cell, with the atoms held. Those are the states that were stable in r²SCAN or might become so, and the hybrid hasn't tested any other charge. The valence-band top is the perfect cell's highest level, moved by r²SCAN's step from its k-point to the true top, and the gap of 3.4 eV is HSE06's by our DFT code. These values leave out spin–orbit coupling, which narrows the ground state's gap by 0.38 eV.", "At a charge of 0 it was run only without spin, between two states that have spin. So a lower state there may have been missed, and the level that skips it isn't settled.", "As the Fermi level rises through the gap, the defect's charge seems to go from +1 to −1, then −2, then −4. (+1/−1) isn't settled, and came out 0.68 eV above the valence-band top and 2.76 eV below the conduction-band bottom. It takes more than one electron at once, but there the charge 0 lies 0.03 eV higher, so near that a negative U isn't shown. (−1/−2) lies 1.01 eV above the valence-band top and 2.43 eV below the conduction-band bottom. (−2/−4) lies 1.03 eV above the valence-band top and 2.42 eV below the conduction-band bottom. It takes more than one electron at once (negative U), and there the charge −3 lies 0.44 eV higher.", "Counting from the valence-band top, the study from r²SCAN's energies, in the same gap, has (+1/−1) at 0.60 eV; (−1/−2) at 0.89 eV; (−2/−3) at 0.96 eV; (−3/−4) at 0.99 eV. That study's energy at a charge of −3 isn't plain r²SCAN's, whose self-interaction tends to spread a carrier. The trapped hole's energy is taken from its orbital, as calculated in the same structure without that carrier.", "At a charge of −4, its 6 nearest O (at first 2.07 Å away) move about 0.15 Å outwards. At a charge of −2, its 6 nearest O (at first 2.07 Å away) move by up to 0.3 Å outwards and 0.3 Å inwards, and two O have formed a bond of 1.47 Å. At a charge of −1, with one unpaired electron and 94% of the atoms' spin on two O, its 6 nearest O (at first 2.07 Å away) move by up to 0.3 Å outwards and 0.5 Å inwards, and two O have formed a bond of 1.36 Å. At a charge of +1, with one unpaired electron and 77% of the atoms' spin on two O, one O atom nearby moves 2.2 Å, into the empty site, and then has 2 O at 1.38 Å.", "At a charge of −1, HSE06 leaves a force of 2.3 eV/Å, net of any in the perfect cell, on an atom, so that state might gain up to some tenths of an eV by relaxing. With self-interaction taken out, the study in r²SCAN traps a hole 0.99 eV from the valence-band top, at a charge of −3. Methods can differ by half an eV or more on such a carrier, even on one structure.", "The study in r²SCAN has these doubts, which the hybrid hasn't tested. With the Fermi level at the valence-band top, Sb on Sn's site and a distant vacancy of Sb together cost 0.6 eV less, so there this vacancy may turn into such a pair.", "The remaining notes are on the crystal's structure and ground state.", "Without spin–orbit coupling, a wide gap in r²SCAN of an oxide of Bi is typically within about 10% of the measured edge of absorption."]}, "run_times": {"this_property": ["Our DFT code, r²SCAN single point (18 atoms, 48 k-points): 13 s on 4 vCPUs (AMD EPYC).", "Our DFT code, HSE06 single point (18 atoms, 48 k-points): 42 s on 16 vCPUs (AMD EPYC).", "Our DFT code, r²SCAN single point with band energies (18 atoms, 75 k-points, bands at 4 k-points): 10 s on 4 vCPUs (AMD EPYC).", "Our DFT code, r²SCAN DFPT Γ-point phonons, permittivity and Born charges with their ground state (18 atoms, 48 k-points, further k-points of its own for the field's response): 47 s on 16 vCPUs (AMD EPYC).", "pydefect, finite-size charge corrections, 78 runs: 2 to 4 s each on 4 vCPUs, summing to 3.1 min.", "Its runs, timed or not, include those on the perfect crystal, and the semilocal search for the defect's structures."]}}